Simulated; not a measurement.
{"material": "amorphous SiO₂/largely crystalline HfO₂ with an oxide layer of 75% Mo and 25% V", "family": "dipole layers between amorphous silica and largely crystalline hafnia", "design": {"dopant": "V", "codopant": "Mo", "share": 75}, "added_cations_1e14_per_cm2": {"Mo": 5.44, "V": 1.81}, "method": "Learned potentials made this structure. NEP89 quenched the two films, and PET-MAD relaxed them, and then, with every mass set to 25 u, melted the middle of the stack at 5000 K, held it at 3200 K for 4.5 ps, cooled it to 1400 K in 9 ps and then to 100 K, and relaxed it. r²SCAN at 500 eV (PAW, Γ point, dipole correction) then relaxed it for up to 12 steps, towards 0.12 eV/Å. Atoms tagged 0 stayed where the potentials put them, and those tagged 2 moved as one body. The undoped stacks' and crystalline oxides' values were calculated beforehand in the DFT code, with the same PAW files. A threshold shift is the vacuum step of a blank, which is the same stack with a layer of HfO₂, less this stack's.", "check_against_measurements": "This method missed its check: for six elements, differences between mean shifts were 0.32 V off, where 0.25 was allowed and predicting no change gives 0.44. That supports a large change's direction, and not its size. The other quantities are unchecked. No measured shift was compared for Mo. No measured shift was compared for V.", "limits": "There is no silicon channel, gate metal or fixed charge, and the layer was put at the interface by hand. The potentials have no explicit long-range electrostatics. PET-MAD's energies favour large dipoles more than r²SCAN's do, so it probably exaggerates differences between layers. The slab's free faces can set its gap. The melt's height is fixed by an assumed volume for each oxide, which the added thickness mostly repeats.", "note": "This is one small glass. Its step scatters from glass to glass by 0.6 to 1.2 V, depending on the layer, so only the mean of many is a prediction. A state's shares are as the DFT code divides it among the atoms, and another division would give other shares.", "zero_of_the_shifts": "The blank only adds HfO₂ to HfO₂, which should shift nothing, yet its vacuum step lies 0.26 ± 0.05 V from that of the stack with no layer, for an unknown cause. So the zero of these shifts is unsure by about that much, and those from the blank were mostly more negative than the measured ones. This layer's mean shift is negative from the blank and positive from the stack with no layer, so the calculation doesn't show which way it moves a threshold.", "threshold_shift_of_all_cells_V": {"mean": -0.216, "standard_error": 0.086, "cells": 121, "mean_from_the_stack_with_no_layer": 0.033}, "r2SCAN": {"vacuum_step_hafnia_less_silica_eV": -1.113, "slab_gap_eV": 2.278, "highest_filled_state_shares": {"O": 0.95, "Si": 0.0, "Hf": 0.04, "Mo": 0.0, "V": 0.0}, "lowest_empty_state_shares": {"O": 0.38, "Si": 0.01, "Hf": 0.03, "Mo": 0.48, "V": 0.1}, "threshold_shift_V": -0.252, "largest_force_left_eV_per_angstrom": 0.1, "dopants": {"Mo": {"effective_coordination_number": 4.16, "oxygen_bond_angstrom": 1.81, "share_of_its_oxygens_on_Si": 0.27, "share_of_its_oxygens_on_Hf": 0.35}, "V": {"effective_coordination_number": 3.97, "oxygen_bond_angstrom": 1.721, "share_of_its_oxygens_on_Si": 0.25, "share_of_its_oxygens_on_Hf": 0.62}}, "Si_O_Si_bridges": 41, "oxygens_on_one_Si": 14, "O_O_bonds": 0}, "structure_from_the_learned_potentials": {"cell_angstrom": [10.5, 10.5, 31.0], "elements": "O O O O O Si Si O Si Si Si Si O O O O O O Si O O O Si O Si Si O Si Si O O O O O O Si O O O O Si O O O O Si Si Si O O O Si Si Si O O O O O O O Si O O O Si O O Si Si O O Hf O O O Hf Hf O O O O Hf O O Hf O O Hf O Hf O O O Hf O O O O O Hf Hf O O O O O O O Hf O O O O O O O Hf Hf Hf Hf O O O O O Hf O O Hf Hf O O Hf Hf O O Hf Hf O Hf Hf O O Mo O O V O O Mo O O O O O O Mo O Mo O O Mo Mo O O O O O O O V O O O", "tags": "0001110111010010110000111011001110100011000101001010110000100111100011111221121121211121112222111222211222222112111211222111222222121121121112211111111111111111111111111111111", "positions_angstrom": [[0.65, 7.372, 8.866], [7.923, 1.244, 9.094], [8.606, 9.774, 6.082], [3.09, 0.655, 14.098], [3.306, 9.424, 10.132], [7.288, 7.263, 10.142], [7.054, 9.508, 6.524], [5.953, 8.206, 10.145], [8.04, 2.823, 9.544], [4.504, 8.54, 10.831], [3.577, 5.791, 7.456], [9.612, 10.001, 14.009], [9.646, 9.429, 8.389], [1.666, 3.479, 5.53], [8.76, 7.962, 10.346], [0.365, 2.667, 7.628], [9.537, 0.809, 13.045], [1.98, 5.245, 11.336], [6.63, 6.561, 7.26], [2.725, 1.775, 7.151], [2.504, 6.864, 6.857], [7.392, 6.573, 8.704], [3.171, 1.518, 12.734], [2.209, 0.853, 11.61], [6.033, 4.673, 11.167], [6.426, 0.661, 8.832], [5.524, 0.51, 10.122], [8.449, 1.787, 12.341], [10.016, 9.482, 6.821], [9.395, 3.806, 5.757], [8.947, 2.553, 10.952], [6.927, 6.022, 11.141], [5.026, 9.447, 12.11], [0.58, 0.2, 6.638], [7.206, 0.742, 12.074], [1.262, 1.297, 7.641], [8.175, 3.65, 8.07], [7.003, 2.709, 5.83], [6.755, 3.508, 10.303], [3.752, 7.123, 11.048], [0.353, 3.848, 6.481], [1.536, 0.612, 9.069], [5.041, 6.431, 7.548], [4.731, 1.533, 12.324], [3.737, 4.37, 6.711], [0.843, 4.818, 18.011], [5.783, 1.675, 6.14], [3.136, 2.977, 6.146], [7.956, 2.82, 13.51], [4.432, 2.27, 5.413], [2.792, 8.706, 15.431], [7.929, 3.869, 6.483], [3.259, 5.681, 10.45], [1.932, 10.278, 10.385], [6.676, 9.743, 8.097], [6.801, 7.912, 6.354], [5.627, 1.62, 7.774], [6.175, 0.134, 5.698], [4.342, 5.444, 15.084], [0.434, 5.36, 7.098], [0.163, 8.031, 6.404], [10.15, 8.472, 9.607], [0.641, 9.287, 10.644], [4.563, 4.737, 10.531], [1.566, 5.681, 16.843], [0.928, 6.899, 7.31], [2.892, 5.455, 8.888], [7.207, 5.324, 6.373], [5.687, 0.4, 11.721], [8.508, 8.997, 16.628], [5.544, 2.884, 14.902], [3.066, 3.113, 13.178], [6.716, 7.721, 20.127], [1.585, 0.08, 23.574], [10.33, 8.185, 25.585], [5.247, 9.237, 19.48], [9.829, 7.258, 19.134], [3.333, 1.497, 24.058], [6.754, 2.743, 18.367], [3.407, 1.256, 21.907], [6.834, 0.127, 25.529], [7.754, 6.745, 18.64], [10.331, 6.745, 24.061], [6.795, 1.246, 21.98], [4.8, 6.8, 20.008], [8.367, 10.312, 21.288], [5.081, 7.86, 23.771], [2.464, 1.165, 19.251], [1.259, 8.972, 21.653], [3.71, 3.269, 18.631], [5.082, 9.333, 25.16], [8.593, 5.332, 23.575], [3.332, 0.128, 25.531], [8.579, 7.858, 23.773], [6.602, 2.693, 20.445], [10.38, 10.367, 21.545], [7.473, 5.94, 13.71], [6.828, 8.186, 25.587], [5.082, 2.611, 23.768], [6.833, 5.376, 25.53], [5.082, 4.083, 25.158], [1.372, 5.353, 21.449], [7.677, 0.768, 19.69], [10.335, 5.376, 25.535], [3.332, 5.378, 25.532], [3.333, 8.188, 25.585], [8.593, 0.08, 23.575], [1.584, 5.33, 23.576], [10.334, 0.126, 25.532], [6.347, 0.771, 18.079], [3.577, 7.474, 17.577], [8.582, 2.609, 23.772], [3.3, 9.164, 21.357], [0.35, 7.107, 21.889], [8.987, 8.677, 13.334], [1.581, 7.858, 23.774], [4.384, 1.152, 17.249], [7.774, 4.645, 18.407], [3.33, 6.748, 24.06], [6.83, 6.747, 24.061], [1.582, 9.333, 25.16], [3.184, 3.182, 15.86], [8.972, 5.911, 20.705], [3.216, 6.097, 21.887], [5.087, 0.084, 23.574], [10.334, 2.936, 25.582], [8.582, 9.332, 25.16], [6.83, 2.937, 25.584], [1.585, 2.608, 23.771], [1.584, 4.082, 25.16], [5.031, 10.332, 21.396], [3.334, 2.936, 25.584], [7.045, 4.015, 22.021], [3.506, 8.13, 19.396], [6.831, 1.499, 24.059], [6.303, 4.8, 19.733], [7.288, 9.6, 17.473], [8.585, 4.082, 25.159], [5.186, 5.343, 21.419], [6.641, 6.685, 21.88], [2.887, 6.702, 15.91], [10.333, 1.495, 24.058], [5.083, 5.333, 23.574], [1.176, 5.638, 19.438], [3.227, 2.285, 20.382], [7.191, 1.461, 16.204], [0.723, 9.815, 14.222], [8.728, 4.511, 21.547], [0.4, 3.918, 13.288], [5.088, 1.247, 19.902], [2.95, 2.273, 17.324], [10.312, 4.085, 22.057], [8.706, 8.562, 20.233], [7.994, 7.748, 15.677], [7.562, 4.311, 16.352], [8.571, 3.474, 20.07], [2.003, 3.433, 20.876], [4.49, 3.934, 14.137], [1.375, 8.319, 19.75], [8.742, 6.94, 14.177], [1.836, 0.677, 16.521], [5.59, 4.369, 12.736], [7.996, 2.823, 15.43], [0.88, 5.477, 12.863], [2.01, 6.287, 14.011], [9.037, 10.105, 15.522], [9.729, 8.411, 17.538], [1.248, 3.271, 17.846], [9.755, 5.248, 18.043], [9.997, 5.987, 14.884], [9.972, 6.423, 12.379], [2.1, 10.21, 15.165], [9.618, 2.585, 15.782], [4.67, 3.406, 21.082], [6.679, 9.205, 21.62]]}, "structure_after_r2SCAN": {"cell_angstrom": [10.5, 10.5, 31.0], "elements": "O O O O O Si Si O Si Si Si Si O O O O O O Si O O O Si O Si Si O Si Si O O O O O O Si O O O O Si O O O O Si Si Si O O O Si Si Si O O O O O O O Si O O O Si O O Si Si O O Hf O O O Hf Hf O O O O Hf O O Hf O O Hf O Hf O O O Hf O O O O O Hf Hf O O O O O O O Hf O O O O O O O Hf Hf Hf Hf O O O O O Hf O O Hf Hf O O Hf Hf O O Hf Hf O Hf Hf O O Mo O O V O O Mo O O O O O O Mo O Mo O O Mo Mo O O O O O O O V O O O", "tags": "0001110111010010110000111011001110100011000101001010110000100111100011111221121121211121112222111222211222222112111211222111222222121121121112211111111111111111111111111111111", "positions_angstrom": [[0.65, 7.372, 8.866], [7.923, 1.244, 9.094], [8.606, 9.774, 6.082], [3.416, 0.426, 13.992], [3.328, 9.372, 10.101], [7.331, 7.277, 10.137], [7.054, 9.508, 6.524], [5.974, 8.183, 10.122], [8.125, 2.807, 9.541], [4.528, 8.504, 10.816], [3.577, 5.791, 7.456], [9.897, 9.836, 13.858], [9.646, 9.429, 8.389], [1.666, 3.479, 5.53], [8.801, 7.968, 10.344], [0.365, 2.667, 7.628], [9.675, 0.637, 12.921], [2.279, 4.954, 11.335], [6.63, 6.561, 7.26], [2.725, 1.775, 7.151], [2.504, 6.864, 6.857], [7.392, 6.573, 8.704], [3.365, 1.44, 12.716], [2.354, 0.819, 11.595], [6.163, 4.718, 11.182], [6.426, 0.661, 8.832], [5.522, 0.472, 10.101], [8.605, 1.628, 12.207], [10.016, 9.482, 6.821], [9.395, 3.806, 5.757], [9.126, 2.433, 10.856], [7.053, 6.072, 11.192], [5.078, 9.407, 12.087], [0.58, 0.2, 6.638], [7.352, 0.588, 11.941], [1.262, 1.297, 7.641], [8.175, 3.65, 8.07], [7.003, 2.709, 5.83], [6.948, 3.521, 10.419], [3.782, 7.08, 11.052], [0.353, 3.848, 6.481], [1.536, 0.612, 9.069], [5.041, 6.431, 7.548], [4.915, 1.523, 12.274], [3.737, 4.37, 6.711], [1.249, 4.501, 17.889], [5.783, 1.675, 6.14], [3.136, 2.977, 6.146], [8.111, 2.664, 13.366], [4.432, 2.27, 5.413], [2.974, 8.393, 15.173], [7.929, 3.869, 6.483], [3.42, 5.617, 10.409], [1.985, 10.272, 10.374], [6.676, 9.743, 8.097], [6.801, 7.912, 6.354], [5.627, 1.62, 7.774], [6.175, 0.134, 5.698], [4.86, 5.275, 15.344], [0.434, 5.36, 7.098], [0.163, 8.031, 6.404], [10.181, 8.487, 9.609], [0.676, 9.304, 10.635], [4.814, 4.818, 10.314], [1.989, 5.396, 16.766], [0.928, 6.899, 7.31], [2.892, 5.455, 8.888], [7.207, 5.324, 6.373], [5.793, 0.33, 11.682], [8.942, 8.702, 16.49], [5.775, 2.801, 14.664], [3.182, 2.968, 13.242], [7.132, 7.382, 19.98], [2.02, -0.302, 23.413], [10.764, 7.803, 25.423], [5.631, 8.857, 19.388], [10.262, 6.951, 19.0], [3.767, 1.114, 23.896], [7.22, 2.38, 18.189], [3.836, 0.888, 21.738], [7.268, -0.255, 25.368], [8.168, 6.426, 18.486], [10.765, 6.363, 23.9], [7.219, 0.888, 21.806], [5.252, 6.394, 19.811], [8.79, 9.969, 21.121], [5.516, 7.478, 23.609], [2.869, 0.876, 19.077], [1.675, 8.631, 21.551], [4.129, 2.968, 18.508], [5.516, 8.951, 24.998], [9.027, 4.949, 23.414], [3.766, -0.255, 25.369], [9.013, 7.475, 23.612], [7.039, 2.331, 20.272], [10.8, 10.029, 21.413], [8.196, 5.588, 13.529], [7.262, 7.804, 25.426], [5.516, 2.229, 23.606], [7.268, 4.994, 25.368], [5.517, 3.7, 24.997], [1.788, 5.0, 21.309], [8.078, 0.389, 19.508], [10.769, 4.994, 25.373], [3.767, 4.996, 25.371], [3.767, 7.805, 25.424], [9.028, -0.302, 23.414], [2.019, 4.948, 23.414], [10.769, -0.257, 25.371], [6.744, 0.451, 17.879], [3.93, 7.357, 17.454], [9.017, 2.226, 23.611], [3.712, 8.813, 21.239], [0.761, 6.744, 21.755], [9.314, 8.483, 13.191], [2.016, 7.476, 23.613], [4.756, 0.867, 17.071], [8.191, 4.334, 18.252], [3.765, 6.365, 23.898], [7.264, 6.365, 23.9], [2.017, 8.95, 24.999], [3.515, 2.999, 15.814], [9.412, 5.549, 20.525], [3.641, 5.774, 21.705], [5.521, -0.298, 23.413], [10.768, 2.553, 25.421], [9.017, 8.949, 24.998], [7.265, 2.555, 25.422], [2.019, 2.226, 23.609], [2.019, 3.699, 24.998], [5.468, 9.977, 21.236], [3.769, 2.554, 25.423], [7.482, 3.646, 21.87], [3.906, 7.732, 19.344], [7.266, 1.116, 23.898], [6.739, 4.419, 19.58], [7.663, 9.256, 17.279], [9.02, 3.7, 24.998], [5.62, 4.975, 21.26], [7.079, 6.308, 21.708], [3.264, 6.483, 15.851], [10.768, 1.113, 23.897], [5.518, 4.95, 23.412], [1.6, 5.312, 19.307], [3.676, 1.946, 20.238], [7.38, 1.149, 15.941], [1.022, 9.748, 13.983], [9.15, 4.154, 21.38], [0.503, 3.668, 13.11], [5.508, 0.898, 19.716], [3.332, 1.977, 17.223], [10.732, 3.721, 21.895], [9.131, 8.211, 20.099], [8.578, 7.412, 15.511], [7.824, 4.064, 16.214], [9.008, 3.112, 19.912], [2.467, 3.104, 20.745], [4.61, 3.91, 14.187], [1.755, 7.974, 19.649], [9.353, 6.715, 13.98], [2.175, 0.384, 16.389], [5.565, 4.496, 12.696], [8.179, 2.573, 15.263], [1.269, 5.149, 12.911], [2.764, 5.516, 13.964], [9.412, 9.854, 15.405], [10.154, 8.149, 17.424], [1.625, 2.95, 17.743], [10.165, 4.929, 17.888], [10.775, 5.898, 14.683], [10.575, 6.35, 12.293], [2.392, 9.973, 15.0], [9.807, 2.305, 15.577], [5.116, 3.037, 20.95], [7.114, 8.853, 21.478]]}, "run_times": ["melt and quench of 2 cells with the learned potential PET-MAD, 64 runs (175 atoms): 3,344 to 6,126 s each on 4 vCPUs (AMD EPYC, Intel Xeon).", "r²SCAN relaxation, 128 runs (175 atoms): 108 to 1,922 s each on 16 vCPUs (AMD EPYC, Intel Xeon).", "HSE06 single point, 3 runs (175 atoms): 608 to 1,364 s each on 16 vCPUs (AMD EPYC, Intel Xeon)."]}